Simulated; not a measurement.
{"formula": "HgCdO2", "space_group": "C2/m", "property": "phonon spectrum", "method": {"name": "harmonic phonons by finite displacements in r²SCAN", "program": "The DFT code for the forces and phonopy 4.13 for the interpolation, with our own scripts for the force constants and sums", "known_error": "In our tests of r²SCAN on insulators without moments, the highest optical frequency at Γ, without any longitudinal shift, was typically 1.3% from the measured one (91 crystals) and the entropy at 298 K 1.2% (62), with nine in ten within about 6 and 4%, but one soft polar mode was 30% too low."}, "notes": ["The force constants are from frozen waves at 6 distinct wavevectors, on a superlattice that is at least 6 Å across.", "The LO–TO splitting is from Born charges and ε∞ found by perturbation theory with r²SCAN.", "The optical frequencies at Γ are without the shift of the longitudinal modes.", "The sums over the modes are given whether or not the crystal survives to each temperature, and leave out anharmonicity and thermal expansion.", "An instability between the calculated wavevectors could be missed, as could a weak one to a uniform strain.", "The Debye temperature is that of a Debye spectrum with the same mean frequency, and can lie far from the usual one, which rests on the sound waves.", "The dispersion's lines are in the reciprocal axes of the conventional cell, and run from Γ up to the wave that doubles the primitive cell. A point with * is interpolated, which is least sure for the lowest branches, and can make a real mode imaginary. At ζ = 0 the longitudinal modes have their shift for that direction. On a superlattice under 10 Å across, a low mode with * can be off by half or more, as one was in our test of HfVGe. Here the interpolation may well make the lowest modes too soft.", "A negative frequency is an imaginary one.", "Wavevectors q are in the reciprocal axes of the conventional cell.", "The values leave out spin–orbit coupling.", "The remaining notes are on the crystal's structure and ground state.", "The gap of an oxide of Zn, Cd, In or tetravalent Sn in r²SCAN is often half the real one."], "caution": "Some of these results are doubtful; see the notes after them.", "values": {"has_imaginary_modes": null, "highest_frequency_cm-1": 712, "optical_frequencies_at_gamma_cm-1": [82, 90, 176, 200, 238, 291, 296, 593, 640], "highest_longitudinal_frequency_at_gamma_cm-1": 697, "frequencies_at_zone_boundary_cm-1": {"q = (0, 0, 1/2)": [10, 16, 50, 53, 120, 153, 250, 261, 262, 292, 623, 712], "q = (1, 0, 0)": [46, 53, 85, 101, 115, 183, 204, 320, 348, 362, 585, 644], "q = (1/2, 1/2, 0)": [53, 73, 86, 92, 100, 181, 283, 290, 327, 369, 607, 613], "q = (1/2, 1/2, 1/2)": [53, 58, 82, 102, 113, 184, 224, 327, 342, 362, 595, 632], "q = (1, 0, 1/2)": [55, 78, 79, 86, 97, 177, 269, 282, 307, 388, 598, 617]}, "dispersion_cm-1": {"(ζ, 0, 0)": {"ζ = 0": [0, 0, 0, 84, 90, 179, 200, 238, 291, 350, 619, 640], "ζ = 1/4*": [14, 21, 47, 91, 94, 172, 201, 257, 296, 352, 614, 641], "ζ = 1/2*": [31, 38, 71, 95, 127, 155, 202, 297, 306, 358, 602, 643], "ζ = 3/4*": [42, 49, 82, 99, 124, 170, 204, 316, 332, 362, 590, 644], "ζ = 1": [46, 53, 85, 101, 115, 183, 204, 320, 348, 362, 585, 644]}, "(0, ζ, 0)": {"ζ = 0": [0, 0, 0, 82, 91, 176, 200, 238, 296, 373, 593, 640], "ζ = 1/4*": [-18, 38, 61, 88, 122, 159, 257, 261, 293, 375, 595, 629], "ζ = 1/2*": [53, 63, 75, 108, 134, 159, 298, 300, 312, 366, 608, 609], "ζ = 3/4*": [51, 69, 85, 99, 137, 164, 266, 330, 337, 343, 592, 632], "ζ = 1": [46, 53, 85, 101, 115, 183, 204, 320, 348, 362, 585, 644]}, "(0, 0, ζ)": {"ζ = 0": [0, 0, 0, 83, 90, 192, 200, 238, 291, 303, 640, 696], "ζ = 1/8*": [2, 5, 37, 79, 84, 189, 206, 241, 289, 301, 637, 699], "ζ = 1/4*": [5, 10, 66, 71, 74, 179, 221, 248, 282, 298, 630, 705], "ζ = 3/8*": [8, 14, 56, 59, 103, 164, 238, 257, 272, 294, 625, 710], "ζ = 1/2": [10, 16, 50, 53, 120, 153, 250, 261, 262, 292, 623, 712]}}, "density_of_states": {"bin_width_cm-1": 40, "percent_of_modes": [3, 20, 14, 8, 5, 3, 7, 11, 9, 4, 0, 0, 0, 0, 6, 7, 3, 1]}, "mean_frequency_cm-1": 251, "mean_frequency_by_element_cm-1": {"Hg": 94, "Cd": 128, "O": 391}, "debye_temperature_of_the_mean_frequency_K": 481, "widest_gap_cm-1": 190, "branch_groups": [{"branches": 6, "range_cm-1": [0, 194], "kinetic_energy_percent": {"Hg": 48, "Cd": 46}}, {"branches": 4, "range_cm-1": [200, 388], "kinetic_energy_percent": {"O": 94}}, {"branches": 2, "range_cm-1": [578, 712], "kinetic_energy_percent": {"O": 95}}], "zero_point_energy_meV_per_atom": 46.6, "vibrational_free_energy_meV_per_atom": {"50 K": 46, "100 K": 41, "200 K": 23, "298 K": -5, "600 K": -129, "1000 K": -351}, "vibrational_entropy_J_per_K_mol_atoms": {"50 K": 5.1, "100 K": 12.0, "200 K": 22.9, "298 K": 30.9, "600 K": 46.8, "1000 K": 59.2}, "isochoric_heat_capacity_J_per_K_mol_atoms": {"50 K": 7.5, "100 K": 12.8, "200 K": 18.6, "298 K": 21.3, "600 K": 23.8, "1000 K": 24.5}, "isochoric_specific_heat_at_298_K_J_per_g_K": 0.246, "mean_on_site_force_constant_N_per_m": {"Hg": 246, "Cd": 136, "O": 170}, "rms_displacement_along_one_axis_at_298_K_Å": null, "rms_displacement_along_one_axis_at_0_K_Å": null, "rms_displacement_by_axis_at_298_K_Å": null}, "structure": {"cell": {"a": 6.036, "b": 3.473, "c": 6.241, "beta": 99.71}, "sites": [["Hg", "2a", 0, 0, 0], ["Cd", "2d", 0, 0.5, 0.5], ["O", "4i", 0.1336, 0, 0.3123]], "relaxed_in": "r²SCAN", "starting_structure": "a calculated one from the Materials Project"}, "ground_state": {"method": "r²SCAN", "program": "dft", "energy_above_hull_meV_per_atom": 0, "magnetic_order": "none"}, "notes_on_the_results": {"notes": ["No mode is imaginary at the wavevectors that were calculated. Between them the interpolation dips to 23i cm⁻¹ in a few modes, which is probably its own error. Calculated directly at q = (1/6, 1/6, 0), where it gave 17i, the lowest mode is 21 cm⁻¹.", "The mode of 10 cm⁻¹ at q = (0, 0, 1/2) is within the calculation's noise of zero, and so might be imaginary.", "The zone's boundary is listed only where a wave doubles the cell. The softest mode there has 79% of its kinetic energy on Cd and 21% on O, and moves the atoms mostly along a.", "The displacements are unsettled and may be far off, and the sums at 50 to 200 K are less sure than the rest, since they rest on the longest waves, which the interpolation makes too soft."]}, "run_times": {"this_property": ["r²SCAN single point, 13 runs (4 atoms, 864 k-points): 22 s to 2.0 min each on 4 vCPUs (Intel Xeon), summing to 8.9 min.", "r²SCAN single point, 14 runs (8 atoms, 432 k-points): 13 to 41 s each on 16 vCPUs (Intel Xeon), summing to 4.4 min.", "r²SCAN single point, 21 runs: from 13 s (8 atoms, 432 k-points) to 46 s (24 atoms, 144 k-points) on 16 vCPUs (AMD EPYC), summing to 7.8 min.", "r²SCAN single point (4 atoms, 864 k-points): 27 s on 4 vCPUs (AMD EPYC).", "r²SCAN DFPT permittivity and Born charges with their ground state (4 atoms, 324 k-points, further k-points of its own for the field's response): 33 s on 16 vCPUs (Intel Xeon).", "phonopy, phonon spectrum and thermal properties from given force constants (4 atoms): 3 s on 4 vCPUs (Intel Xeon).", "phonopy, phonon density of states from given force constants (4 atoms): 3 s on 4 vCPUs (Intel Xeon).", "phonopy, phonon dispersion from given force constants (4 atoms): 1 s on 4 vCPUs (AMD EPYC).", "Together these used 4.0 vCPU-hours."]}}